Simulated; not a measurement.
{"formula": "GaF3·3H2O", "space_group": "R3m", "property": "spin–orbit splittings at the band edges", "method": {"name": "r²SCAN with spin–orbit coupling", "program": "dft", "known_error": "In our tests on 11 semiconductors with no atom heavier than tellurium, r²SCAN's split-off energies were typically 5% under the measured ones (in Carrier and Wei, arXiv:cond-mat/0403409), while its gaps are usually too narrow, and its spin splittings have had only one test against measurement (Sakano et al., arXiv:1205.3005)."}, "notes": ["The bands, and so the gap, were made self-consistent with spin–orbit coupling, with no atom moved.", "Coordinates of k are in the reciprocal axes of the conventional cell.", "The remaining notes are on the crystal's structure and ground state.", "In a crystal of molecules, the gap in r²SCAN+rVV10 was typically 35 to 45% narrower than by G₀W₀ in our tests."], "structure": {"cell": {"a": 7.169, "c": 7.541}, "sites": [["Ga", "3a", 0, 0, 0], ["O", "9b", 0.1271, 0.8729, 0.1541], ["H", "18c", 0.0583, 0.3435, 0.1646], ["F", "9b", 0.2072, 0.7928, 0.5264]], "relaxed_in": "r²SCAN+rVV10", "starting_structure": "a guess, made by putting other elements into another crystal's structure, and relaxing or resizing it with learned potentials"}, "values": {"r²SCAN_gap_without_the_coupling_eV": 6.35, "r²SCAN_gap_with_the_coupling_eV": 6.35, "valence_top_at": "zone-boundary point k = (0.5, 0.5, 0)", "conduction_bottom_at": "Γ", "valence_spin_splitting_meV": 0, "valence_spin_splitting_coefficient_α_eV_Å": "under 0.05", "conduction_spin_splitting_meV": 0, "conduction_spin_splitting_coefficient_α_eV_Å": "under 0.05"}, "ground_state": {"method": "r²SCAN+rVV10", "program": "dft", "energy_above_hull_meV_per_atom": 0, "magnetic_order": "none"}, "notes_on_the_results": {"notes": ["Without the coupling, neither edge is a threefold level that lies clear of the other bands, so no split-off energy is given.", "Spins at the valence edge: the band's two branches lie within 1 meV of each other. Near the zone-boundary point k = (0.5, 0.5, 0) they have no splitting that is linear in k, or one with a coefficient under 0.05 eV Å.", "Spins at the conduction edge: the band's two branches lie within 1 meV of each other. Near Γ they have no splitting that is linear in k, or one with a coefficient under 0.05 eV Å."]}, "run_times": {"this_property": ["r²SCAN single point, 2 runs (13 atoms): 6 s (108 k-points) and 16 s (500 k-points) on 4 vCPUs (Intel Xeon).", "r²SCAN single point with band energies, 2 runs (13 atoms, 108 k-points): 7 s (bands at 8 k-points) and 11 s (bands at 82 k-points) on 4 vCPUs (Intel Xeon).", "r²SCAN+SOC single point with band energies (13 atoms, 108 k-points, with a search for the band edges over many further k-points): 11 s on 16 vCPUs (Intel Xeon).", "Together these used 5.6 vCPU-minutes."]}}